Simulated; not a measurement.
{"formula": "SrEu2PdO5", "space_group": "P4/mbm", "property": "effective masses", "method": {"name": "r²SCAN without spin–orbit coupling or phonons, as the bare bands' conductivity masses, averaged over each edge's carriers at 300 K", "program": "The DFT code and BoltzTraP2 26.3.1", "known_error": "Our tests don't cover masses that fail their checks, or that are from a gap under 0.1 eV."}, "notes": ["The remaining notes are on the crystal's structure and ground state.", "r²SCAN puts Eu's filled 4f levels too high, which narrows the gap of a compound of divalent Eu or closes it, and its volume can be 5% too small. It also binds trivalent Eu too weakly, by about 0.6 eV for each Eu atom beyond its usual error, in our test against measurement.", "Beside the open 4f shell of trivalent Ce, Eu or Yb, the gap in r²SCAN usually opens at the 4f levels, and was 4 to 8 times too narrow in our tests on five oxides.", "r²SCAN can choose the wrong magnetic order, or give one to a crystal that really has none."], "caution": "Some of these results are doubtful; see the notes after them.", "values": {"electron_mass_mₑ": null, "hole_mass_mₑ": null}, "structure": {"cell": {"a": 6.578, "c": 5.847}, "sites": [["Sr", "2a", 0, 0, 0], ["Eu", "4h", 0.1739, 0.6739, 0.5], ["Pd", "2d", 0, 0.5, 0], ["O", "2b", 0, 0, 0.5], ["O", "8k", 0.3539, 0.8539, 0.2454]], "relaxed_in": "r²SCAN", "starting_structure": "a guess, made by putting other elements into a known structure and scaling its cell"}, "ground_state": {"method": "r²SCAN", "program": "dft", "energy_above_hull_meV_per_atom": 50, "magnetic_order": "ferromagnetic", "kind_of_order_is_decided_in_this_method": false}, "notes_on_the_results": {"notes": ["Carrier masses, by BoltzTraP2 on the DFT code's bands in r²SCAN without spin–orbit coupling, whose gap is 0.05 eV. They are averaged over the carriers in all of a band edge's valleys at 300 K, with one relaxation time, and over magnetic domains. The figures in these notes are only a guide, and aren't given as values.", "Electrons, whose edge lies at Z: 5.83 mₑ in the ab plane and 10.8 along c, with a harmonic mean of 6.88. Their density-of-states mass, that of one band with both spins which would hold as many carriers as all their valleys do, is 5.01 mₑ. At the edge's own wavevector, the next band of its spin lies 0.05 eV higher. Among the states within 0.1 eV of the edge, that vertical distance falls to zero. The other spin's edge lies about 2.67 eV higher.", "Holes, whose edge lies at Z: 3.66 mₑ in the ab plane and 2.18 along c, with a harmonic mean of 2.99. Their density-of-states mass, that of one band with both spins which would hold as many carriers as all their valleys do, is 4.06 mₑ. At the edge's own wavevector, the next band of its spin lies 0.06 eV lower. Among the states within 0.1 eV of the edge, that vertical distance falls to zero. The other spin's edge lies about 0.26 eV lower.", "With a gap under 0.1 eV the masses are unsure, since a slight error in the levels could close it, or change a light mass greatly.", "The remaining notes are on the crystal's structure and ground state.", "Its Eu has a moment of about 6 μB, which marks it as trivalent, or nearly so. The real trivalent ion has no moment in its ground state, since its orbital moment, which is left out here, cancels its spin. r²SCAN also puts its one empty majority-spin 4f level at or just above the Fermi level, which closes any real gap or makes it far too narrow.", "The magnetic order is undecided, since an order that lay near or below parallel spins in rougher runs has no final run on this structure.", "A distortion to a lower symmetry shifts atoms by up to 0.02 Å, which is averaged out in the structure that is given."]}, "run_times": {"this_property": ["r²SCAN single point with band energies, 7 runs (18 atoms, 360 k-points, spin-polarised): from 23 s (bands at 13 k-points) to 2.2 min (bands at 256 k-points) on 16 vCPUs, summing to 8.3 min.", "BoltzTraP2, band interpolation and Boltzmann transport (18 atoms, 16 bands, 532 irreducible k-points): 21 s on 4 vCPUs (Intel Xeon).", "Together these used 2.2 vCPU-hours."]}}